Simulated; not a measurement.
{"formula": "C4H12O14P2Zn", "space_group": "P-1", "property": "orbital make-up of the electronic states", "method": {"name": "r²SCAN+rVV10, with Löwdin's projections of the states", "program": "our DFT code", "known_error": "In our tests on 61 crystals, our DFT code and VASP agreed within 0.05 eV on a centre and 1 point on a share nine times in ten, but another choice of orbitals often changes a share by 10 to 60% of itself, and typically moves a centre by 0.1 eV, or by 0.3 for an early metal's d and 0.7 for a metal's p."}, "notes": ["Our DFT code projects the states on free atoms' orbitals, made orthogonal by Löwdin's method, and our own script averages over energy, so counts and shares are approximate.", "A shell's centre is the mean energy of the middle 80% of its filled states, over all its element's atoms, and its marks are the means around their 10% and 90% points. Its count includes its share of the bonds, so a formally empty shell has one too.", "What a shell has below the lowest energy that is counted, as in the 2s bands of N, O and F, is left out, so its count can be short.", "In our tests against measurement (in arXiv:1505.05245 and arXiv:2007.11150), r²SCAN put the d states of Zn and Cd 1.6 to 3.2 eV too high.", "Energies are from the valence-band top, and states are counted down to −12 eV, or −17 for Zn 3d. A shell may have gaps between its marks, so its centre is a mean and needn't be a level. Weight in a distant band can pull a mark far out, and the centre too.", "The shares of the highest filled and the lowest empty state are means over any states that are degenerate with them. Those within 0.3 eV can differ, since a flatter band nearby can outweigh that state.", "The rest of the states lies in shells that aren't named, such as most elements' outer s, or in no orbital, as between the atoms. Most metals' empty p shells aren't projected on, so their neighbours' counts and shares take in part of that weight.", "The remaining notes are on the crystal's structure and ground state.", "The gap in r²SCAN+rVV10 is typically 20 to 30% too narrow, by our tests."], "values": {"filled_shells": {"Zn 3d": {"electrons_per_atom": 10.0, "centre_eV": -3.08, "lower_mark_eV": -4.8, "upper_mark_eV": -0.9}, "H 1s": {"electrons_per_atom": 0.5, "centre_eV": -6.14, "lower_mark_eV": -9.1, "upper_mark_eV": -1.8}, "C 2p": {"electrons_per_atom": 2.2, "centre_eV": -5.59, "lower_mark_eV": -8.0, "upper_mark_eV": -2.0}, "P 3p": {"electrons_per_atom": 1.1, "centre_eV": -5.04, "lower_mark_eV": -8.0, "upper_mark_eV": -1.8}, "O 2p": {"electrons_per_atom": 4.9, "centre_eV": -3.35, "lower_mark_eV": -7.6, "upper_mark_eV": -0.6}}, "shares_within_0.3_eV_of_the_valence_band_top_percent": {"O 2p": 86, "Zn 3d": 10, "H 1s": 1, "P 3p": 1, "the rest": 2}, "shares_within_0.3_eV_of_the_conduction_band_bottom_percent": {"C 2p": 49, "O 2p": 32, "H 1s": 12, "the rest": 7}, "shares_of_the_highest_filled_state_percent": {"O 2p": 88, "Zn 3d": 10, "the rest": 1}, "shares_of_the_lowest_empty_state_percent": {"C 2p": 48, "O 2p": 31, "H 1s": 13, "P 3p": 1, "the rest": 8}}, "structure": {"cell": {"a": 5.085, "b": 5.202, "c": 11.654, "alpha": 79.33, "beta": 88.55, "gamma": 84.78}, "sites": [["Zn", "1a", 0, 0, 0], ["H", "2i", 0.0227, 0.8682, 0.6904], ["H", "2i", 0.19, 0.2389, 0.4049], ["H", "2i", 0.2052, 0.2365, 0.8012], ["H", "2i", 0.3867, 0.8324, 0.8232], ["H", "2i", 0.4394, 0.1736, 0.8915], ["H", "2i", 0.4493, 0.7228, 0.4641], ["C", "2i", 0.0254, 0.3028, 0.3447], ["C", "2i", 0.2081, 0.6042, 0.5879], ["P", "2i", 0.2645, 0.4423, 0.1459], ["O", "2i", 0.0898, 0.5124, 0.2555], ["O", "2i", 0.1432, 0.2382, 0.0963], ["O", "2i", 0.2924, 0.7077, 0.0709], ["O", "2i", 0.2813, 0.1021, 0.8641], ["O", "2i", 0.2938, 0.792, 0.5092], ["O", "2i", 0.3008, 0.3741, 0.6044], ["O", "2i", 0.4625, 0.669, 0.7959]], "relaxed_in": "r²SCAN+rVV10", "starting_structure": "a measured one from the Crystallography Open Database"}, "ground_state": {"method": "r²SCAN+rVV10", "program": "our DFT code", "energy_above_hull_meV_per_atom": 83, "magnetic_order": "none"}, "notes_on_the_results": {"notes": ["The remaining notes are on the crystal's structure and ground state.", "Its volume ends 5% smaller than in the measured structure from which it began. The calculation leaves out thermal and zero-point expansion."]}, "run_times": {"this_property": ["Our DFT code, r²SCAN+rVV10 single point with density of states (33 atoms, 75 k-points, 605-point k-mesh for the density of states): 56 s on 16 vCPUs (AMD EPYC)."]}}